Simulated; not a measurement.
{"formula": "In4Ga2Bi", "space_group": "Cmmm", "property": "electric field gradients and quadrupole couplings", "method": {"name": "r²SCAN", "program": "dft", "known_error": "In our tests on 74 crystals, 83 quadrupole couplings of various elements lay typically 10% from the measured ones, and within 25% four times in five, though small ones can be far off."}, "notes": ["Spin–orbit coupling is left out, which can move the gradients at and beside In and Bi. In our tests it moved some heavy elements' by next to nothing, and Bi's in Bi₂Se₃ by over half."], "caution": "Some of these results are doubtful; see the notes after them.", "structure": {"cell": {"a": 4.112, "b": 20.715, "c": 4.196}, "sites": [["In", "4i", 0, 0.0754, 0], ["In", "4j", 0, 0.329, 0.5], ["Ga", "4i", 0, 0.2113, 0], ["Bi", "2c", 0.5, 0, 0.5]], "relaxed_in": "r²SCAN", "starting_structure": "a calculated one from the Alexandria database"}, "values": {"sites": null}, "ground_state": {"method": "r²SCAN", "program": "dft", "energy_above_hull_meV_per_atom": 87, "magnetic_order": "none"}, "notes_on_the_results": {"notes": ["The gradients are for atoms at rest. Vzz is the tensor's principal value of largest size, in 10²¹ V/m², and η its asymmetry. C_Q is the size of eQVzz/h, for ²⁰⁹Bi, which has spin 9/2 and Q = −422 mb (arXiv:2503.19488). A site's number counts its element's sites in the structure's order. None is given as a value, since a gradient at Bi didn't settle.", "The gradient at Bi didn't settle, since its Vzz of about +2.51 changes by 3.24 on a coarser mesh of k-points.", "Vzz at other sites: In1 −7.69, In2 +5.01, Ga +3.67 (with η = 0.93, so of unsure sign).", "At another element's site that isn't called unsure, a coarser mesh of k-points may change the gradient by up to a quarter, or by 0.04 × 10²¹ V/m² where it is small.", "The remaining notes are on the crystal's structure and ground state.", "The crystal's relaxation moved far from the starting structure."]}, "run_times": {"this_property": ["r²SCAN single point with electric field gradients, 2 runs (7 atoms, 800 eV cutoff): 34 s (1,296 k-points) and 50 s (2,340 k-points) on 16 vCPUs (AMD EPYC)."]}}